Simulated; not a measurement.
{"material": "amorphous Al₄₀Zr₂₇Hf₂₂Te₁₁ oxide", "family": "optical oxide films and glasses", "design": {"base": "Al", "second": "Te", "second_percent": 11, "third": "Hf", "third_percent": 22, "fourth": "Zr", "fourth_percent": 27}, "nominal_atomic_percent": {"Al": 14.29, "Hf": 7.86, "O": 64.29, "Te": 3.93, "Zr": 9.64}, "method": "One cell of this glass, which learned potentials quenched from the melt and DFT then relaxed. One cell's values scatter about the glass's. Springs kept the hot anions from pairing. So fast a quench leaves more disorder than a real glass has, and the composition may really crystallise or unmix. VASP then calculated the cells in r²SCAN+rVV10 at one k-point, without spin. A cell counts as relaxed if no force is over 0.15 eV/Å. A learned potential proposes how the ions follow a strain or a field, and directions in which it slides are pinned. That can leave one cell's modulus a fifth too high. The moduli are Voigt's averages, an upper bound. Neighbours are counted within 1.32 times the cation's usual distance to its three nearest anions, and their means are over the cations. The mean bond length averages each kind of bond's median. The formation energy is from the elements' crystals and molecules, whose runs had their own cutoff and k-meshes, with no correction. The electrons' responses are plain r²SCAN's. The spectrum is of independent electrons on a finer mesh, with the empty bands raised by HSE06's shift. Tauc's line is fitted where α is 30,000 to 200,000 per cm, and no gap is given where it ends well below the cells' lowest transitions. The index is at 633 nm, from ε∞ in a finite field, with that spectrum's dispersion.", "check_against_measurements": {"summary": "Against measurements on dense films and bulk glasses of oxides and oxynitrides, this method's mean error, and its root-mean-square error in a change, were: density 1% low and 5% (45 cases); Young's modulus 18% low and 21% (29 cases); index 1% high and 3% (34 cases); dielectric constant κ 3% low and 37% (76 cases); Tauc gap 13% low and 23% (31 cases, and 1 with no value). Over amorphous materials of all sorts, they were 1% high and 2% for 50 bond lengths, and 1% high and 13% for 53 coordination numbers. No formation energy or thermal conductivity was compared.", "properties": {"density": {"bar": "met", "least_change_taken_as_resolved": "12%"}, "Young's modulus": {"bar": "missed, with an error in a change of 21% (23% among films), against a bar of 11% and 64% for predicting no change", "least_change_taken_as_resolved": "26%"}, "refractive index": {"bar": "missed, with an error in a change of 4.1% among films, against a bar of 3.5% and 19% for predicting no change", "least_change_taken_as_resolved": "7%"}, "dielectric constant κ": {"bar": "missed, with an error in a change of 37% (45% among films), against a bar of 15% and 90% for predicting no change", "least_change_taken_as_resolved": "57%"}, "Tauc gap": {"bar": "missed, with an error in a change of 23%, against a bar of 9% and 39% for predicting no change", "least_change_taken_as_resolved": "26%"}, "mean bond length": {"bar": "missed, with an error in a change of 2.7% among films, against a bar of 2% and 22% for predicting no change", "least_change_taken_as_resolved": "4%"}, "mean coordination number": {"bar": "missed, with an error in a change of 13% (15% among films), against a bar of 10% and 69% for predicting no change", "least_change_taken_as_resolved": "17%"}}}, "atoms_in_the_cell": {"Al": 14, "Hf": 8, "O": 65, "Te": 4, "Zr": 10}, "density_g_per_cm3": 5.721, "youngs_modulus_gpa": 126.103, "mean_coordination": 5.694, "mean_bond_length_angstrom": 2.023, "formation_energy_ev_per_atom": -3.2, "bulk_modulus_gpa": 105.955, "shear_modulus_gpa": 48.44, "failures": [], "structure_from_the_learned_potential": {"cubic_cell_side_angstrom": 10.762, "positions_angstrom": {"Al": [[3.462, 4.225, 7.516], [4.337, 1.695, 1.714], [1.145, 3.653, 6.368], [7.464, 7.288, 7.836], [6.162, 4.414, 5.477], [1.414, 7.785, 0.819], [3.278, 9.574, 2.51], [7.334, 10.581, 7.398], [8.285, 8.235, 0.352], [7.853, 3.481, 10.653], [6.348, 9.942, 2.361], [10.383, 10.655, 1.198], [5.387, 4.612, 1.047], [2.674, 1.272, 7.38]], "Hf": [[8.668, 3.895, 7.906], [7.47, 5.969, 2.677], [8.917, 3.538, 4.529], [7.9, 0.217, 10.559], [4.824, 6.636, 6.505], [1.376, 1.254, 4.037], [9.014, 0.321, 3.883], [4.301, 7.027, 3.255]], "O": [[1.445, 1.123, 8.636], [5.725, 7.002, 8.44], [10.339, 4.431, 5.995], [5.694, 0.811, 2.385], [7.181, 4.615, 1.007], [6.734, 8.967, 6.94], [5.193, 2.976, 4.926], [6.526, 7.393, 3.74], [9.619, 1.309, 0.048], [5.479, 6.183, 1.837], [9.507, 9.517, 10.705], [6.895, 9.308, 0.732], [7.597, 1.857, 4.163], [7.018, 10.064, 4.051], [4.889, 8.986, 2.786], [2.151, 8.905, 10.305], [0.409, 9.06, 1.814], [4.648, 3.454, 2.068], [0.595, 6.444, 1.827], [3.65, 7.821, 5.287], [2.776, 7.941, 2.066], [1.57, 1.928, 6.14], [3.412, 0.024, 1.272], [8.719, 7.267, 1.732], [9.0, 6.577, 4.439], [6.457, 0.24, 9.024], [8.523, 0.028, 1.925], [2.514, 10.161, 3.958], [4.714, 4.883, 10.179], [7.18, 4.515, 3.962], [1.116, 0.612, 0.267], [7.018, 1.97, 0.12], [5.131, 4.669, 6.98], [4.347, 1.896, 10.637], [2.262, 6.274, 10.439], [6.357, 1.174, 6.69], [2.699, 4.364, 5.884], [8.605, 10.71, 6.006], [8.136, 7.839, 9.406], [0.034, 7.411, 10.245], [10.036, 1.897, 4.927], [6.816, 6.595, 6.21], [8.905, 10.553, 8.466], [1.354, 3.395, 3.869], [3.178, 1.843, 3.198], [10.05, 2.395, 7.859], [1.64, 4.053, 8.126], [9.407, 3.809, 9.939], [0.472, 10.501, 5.176], [2.836, 5.388, 2.872], [8.82, 5.831, 7.833], [0.682, 6.874, 7.82], [9.283, 9.082, 4.022], [7.68, 3.711, 6.205], [3.128, 10.463, 6.801], [0.558, 9.575, 7.478], [9.675, 4.375, 2.859], [0.731, 7.523, 4.958], [0.005, 0.844, 2.694], [4.83, 5.529, 4.654], [7.008, 3.55, 8.992], [1.09, 3.555, 0.516], [3.879, 2.469, 7.89], [9.053, 8.052, 6.9], [3.408, 6.11, 8.08]], "Te": [[0.714, 5.752, 9.396], [4.27, 6.67, 9.727], [2.695, 10.699, 10.219], [5.86, 1.153, 4.784]], "Zr": [[3.482, 3.827, 3.93], [5.575, 2.047, 9.115], [10.034, 8.708, 8.753], [0.868, 4.517, 2.217], [10.405, 7.711, 3.144], [10.337, 0.576, 6.851], [0.253, 2.342, 9.88], [7.652, 8.375, 5.134], [10.168, 6.522, 6.165], [2.036, 9.208, 5.73]]}}, "structure_relaxed_by_dft": {"cubic_cell_side_angstrom": 10.74, "positions_angstrom": {"Al": [[3.408, 4.176, 7.507], [4.294, 1.701, 1.699], [0.987, 3.489, 6.581], [7.471, 7.304, 7.838], [6.084, 4.344, 5.441], [1.441, 7.798, 0.806], [3.35, 9.556, 2.487], [7.379, 10.571, 7.419], [8.29, 8.226, 0.356], [7.818, 3.499, 10.564], [6.404, 9.992, 2.378], [10.62, 10.644, 1.076], [5.377, 4.593, 1.055], [2.713, 1.206, 7.305]], "Hf": [[8.696, 3.893, 7.833], [7.51, 5.922, 2.659], [8.852, 3.542, 4.524], [7.909, 0.257, 10.662], [4.816, 6.599, 6.5], [1.3, 1.235, 3.964], [8.914, 0.336, 3.869], [4.332, 7.017, 3.245]], "O": [[1.535, 1.06, 8.632], [5.744, 6.948, 8.451], [10.265, 4.414, 6.009], [5.564, 0.829, 2.559], [7.18, 4.631, 0.956], [6.779, 8.954, 6.981], [5.101, 2.923, 4.906], [6.538, 7.331, 3.744], [9.702, 1.267, 0.08], [5.491, 6.151, 1.846], [9.516, 9.537, 0.034], [6.876, 9.257, 0.723], [7.501, 1.848, 4.249], [6.92, 10.055, 4.165], [4.949, 8.966, 2.806], [1.862, 9.037, 10.211], [0.502, 9.078, 1.827], [4.608, 3.448, 2.06], [0.611, 6.483, 1.85], [3.663, 7.794, 5.269], [2.864, 7.933, 1.964], [1.552, 1.824, 6.097], [3.506, 10.703, 1.202], [8.731, 7.261, 1.732], [9.014, 6.57, 4.448], [6.553, 0.207, 9.06], [8.097, 0.156, 2.013], [2.498, 10.137, 3.893], [4.689, 4.895, 10.178], [7.111, 4.485, 3.942], [1.322, 0.783, 0.309], [6.984, 2.009, 0.118], [5.072, 4.623, 6.956], [4.337, 1.866, 10.573], [2.237, 6.34, 10.411], [6.354, 1.187, 6.771], [2.537, 4.238, 5.931], [8.602, 10.7, 5.988], [8.19, 7.881, 9.374], [10.711, 7.378, 10.286], [10.002, 1.899, 4.855], [6.803, 6.597, 6.221], [9.022, 10.568, 8.422], [1.274, 3.354, 3.786], [3.081, 1.838, 3.12], [10.253, 2.49, 7.696], [1.65, 3.971, 8.259], [9.393, 3.705, 9.848], [0.431, 10.43, 5.087], [2.796, 5.38, 2.891], [8.793, 5.82, 7.839], [0.688, 6.864, 7.862], [9.17, 9.079, 3.92], [7.625, 3.722, 6.188], [3.19, 10.386, 6.754], [0.616, 9.533, 7.393], [9.558, 4.447, 2.839], [0.746, 7.52, 4.938], [10.617, 0.782, 2.634], [4.776, 5.493, 4.665], [7.006, 3.525, 8.903], [1.065, 3.635, 0.498], [3.88, 2.417, 7.839], [9.084, 8.043, 6.892], [3.407, 6.11, 8.07]], "Te": [[0.673, 5.769, 9.446], [4.273, 6.664, 9.702], [2.786, 10.691, 10.133], [5.772, 1.093, 4.812]], "Zr": [[3.387, 3.803, 3.944], [5.609, 1.994, 9.013], [10.095, 8.733, 8.755], [0.82, 4.547, 2.225], [10.391, 7.742, 3.145], [10.357, 0.538, 6.786], [0.347, 2.371, 9.851], [7.619, 8.336, 5.141], [10.181, 6.516, 6.165], [2.056, 9.174, 5.669]]}}, "run_times": ["melt and quench on the learned potential PET-MAD-S 1.6 (with VASP's single points, to correct its pressure), 6 runs (98 to 101 atoms): 7,493 to 9,624 s each on 4 vCPUs (AMD EPYC).", "r²SCAN+rVV10 relaxation in VASP, 6 runs (98 to 101 atoms): 387 to 886 s each on 16 vCPUs (AMD EPYC).", "r²SCAN response to a field in VASP, 4 runs (98 to 101 atoms): 779 to 1,968 s each on 16 vCPUs (AMD EPYC, Intel Xeon).", "r²SCAN+rVV10 force constants in VASP, 4 runs (98 to 101 atoms): 548 to 739 s each on 16 vCPUs (AMD EPYC).", "r²SCAN+rVV10 elastic constants in VASP, 6 runs (98 to 101 atoms): 669 to 1,739 s each on 16 vCPUs (AMD EPYC).", "HSE06 levels in VASP, 4 runs (98 to 101 atoms): 142 to 216 s each on 16 vCPUs (AMD EPYC, Intel Xeon).", "r²SCAN optical spectrum in VASP, 4 runs (98 to 101 atoms): 504 to 908 s each on 16 vCPUs (AMD EPYC)."]}